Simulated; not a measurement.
{"formula": "LaTiF7", "space_group": "P2_1/c", "property": "refractive index and optical absorption", "method": {"name": "r²SCAN by independent particles, moved to HSE06's gap, without excitons, local fields, phonons or spin–orbit coupling", "program": "dft", "known_error": "In our tests on 54 crystals with direct gaps over 1.2 eV, it missed the refractive index measured below the gap by 3% on average, while Abbe numbers were about a quarter too high, and absorption near the edge was often only half the measured."}, "notes": ["r²SCAN misplaces the f levels of La, so the transitions from or to them are unreliable.", "The onsets share the error of HSE06's gap. We have no test on such crystals, and in our tests on other compounds of early transition metals HSE06 was usually wider than the measured gap, mostly an edge of absorption, by 0.4 to 1.0 eV.", "The remaining notes are on the crystal's structure and ground state.", "The gap of a halide in r²SCAN is typically 25 to 35% too narrow, by our tests."], "structure": {"cell": {"a": 9.221, "b": 5.577, "c": 12.375, "beta": 118.7}, "sites": [["La", "4e", 0.1891, 0.2399, 0.2631], ["Ti", "4e", 0.2763, 0.7445, 0.0426], ["F", "4e", 0.039, 0.6167, 0.7259], ["F", "4e", 0.046, 0.7352, 0.9504], ["F", "4e", 0.2632, 0.5534, 0.163], ["F", "4e", 0.2692, 0.0152, 0.1287], ["F", "4e", 0.2875, 0.5616, 0.4241], ["F", "4e", 0.2851, 0.0332, 0.4598], ["F", "4e", 0.4932, 0.2359, 0.3655]], "relaxed_in": "r²SCAN", "starting_structure": "a guess, made by putting other elements into another crystal's structure, and relaxing or resizing it with learned potentials"}, "values": {"refractive_index_at_long_wavelengths": 1.54, "electronic_permittivity": 2.39, "refractive_index_at_589_nm": 1.56, "refractive_index_at_589_nm_by_polarisation": {"along b": 1.55, "at 14° from c": 1.56, "at 15° from a": 1.57}, "birefringence_at_long_wavelengths": 0.014, "birefringence_at_589_nm": 0.015, "abbe_number": 53, "onset_of_direct_absorption_at_1_per_μm_eV": 6.77, "onset_above_band_gap_eV": 0.05, "onset_of_direct_absorption_at_10_per_μm_eV": 6.88, "direct_absorption_at_589_nm_per_μm": 0, "efficiency_of_an_ideal_solar_cell_0.5_μm_thick_by_direct_absorption_percent": 0.0}, "ground_state": {"method": "r²SCAN", "program": "dft", "energy_above_hull_meV_per_atom": 0, "magnetic_order": "none"}, "notes_on_the_results": {"notes": ["Every transition is moved up by 1.62 eV, which makes the least direct gap 6.73 eV, as in HSE06. That is also its band gap, to within 0.02 eV.", "The transition across r²SCAN's least direct gap, at Γ, is forbidden or nearly so: its Kane energy 2|p|²/m is under 0.01 eV. The first transition at that point whose mean Kane energy is 1 eV or more lies 0.76 eV higher.", "The polarisations' onsets lie close together: their spread, from where one reaches 1 per μm to where all do, is 0.06 eV.", "Up to 14 eV, the mean ε₂, smoothed by 0.1 eV, has peaks of 4.3 at 7.7 eV, 2.1 at 10.3 eV, 3.0 at 11.5 eV and 2.0 at 13.1 eV."]}, "run_times": {"this_property": ["HSE06 single point with band energies (36 atoms, 12 k-points, bands at 6 k-points): 39 s on 16 vCPUs (AMD EPYC).", "r²SCAN single point with independent-particle optics (36 atoms, 36 k-points, 18-point k-mesh for the optics, 327 bands, k·p interpolation between the k-points): 53 s on 16 vCPUs (AMD EPYC).", "r²SCAN single point with independent-particle optics (36 atoms, 36 k-points, 1 k-point for the optics, 139 empty bands): 30 s on 16 vCPUs (AMD EPYC).", "Together these used 33 vCPU-minutes."]}}